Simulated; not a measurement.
{"formula": "Th4AmO10", "space_group": "I4/mmm", "property": "relaxed structure and formation energy", "method": {"name": "r²SCAN", "program": "dft", "known_error": "On compounds of Pa to Cm in our tests, with or without rVV10, it missed over 50 measured formation enthalpies by 0.07 to 0.08 eV per atom and 147 volumes by 2.2% on average."}, "notes": ["DFT took every step of the relaxation. No distortion of lower symmetry was looked for, except any that an order of spins or orbitals brings, so the crystal may be unstable against one.", "The values with spin–orbit coupling rest on a further run, with no atom moved and the spins started along c. All the others leave it out. With Pa to Cm we haven't tested the coupling's effect on the formation energy against measurement, and it can differ much between functionals and between programs.", "The hull is built from a list of measured and predicted phases of these elements, in the same method. Most of those were relaxed by a learned potential and then loosely by DFT, which in a few left the potential's cell as it was.", "In our tests the cohesive energies of Th to Cm missed by up to 1 eV per atom.", "The density takes Am's mass number as 243.", "The states at the Fermi level are averaged over about 0.1 eV.", "A label such as Th1 counts that element's sites, in the structure's order.", "The formation energy is relative to fcc Th, distorted double hcp Am (antiferromagnetic in r²SCAN, unlike the real metal) and O₂ molecules.", "Nearly all the compounds of Am from which the hull is built are copies of like elements' compounds, so a missing competing phase is likelier than usual.", "A partly filled 5f shell has several states in r²SCAN, and a calculation can end in one that is up to 0.1 eV per atom above the lowest, with another gap and another ranking of the magnetic orders. In our tests against measurement, r²SCAN bound trivalent americium too weakly, by about 0.8 eV for each Am atom, and tetravalent by 0.4. So it can make americium divalent where it really isn't.", "The moments on americium are the spins alone, without the orbital moment, which opposes the spin and is usually as large or larger. The real moments on americium, and their order, may be quite different, or they may vanish.", "r²SCAN can give a metal moments that are too large, or that the real one lacks, and can choose the wrong order."], "caution": "Some of these results are doubtful; see the notes after them.", "structure": {"cell": {"a": 3.929, "c": 27.869}, "sites": [["Th", "4e", 0, 0, 0.1995], ["Th", "4e", 0, 0, 0.4016], ["Am", "2a", 0, 0, 0], ["O", "4d", 0, 0.5, 0.25], ["O", "8g", 0, 0.5, 0.0482], ["O", "8g", 0, 0.5, 0.149]], "relaxed_in": "r²SCAN", "before_relaxation": {"source": "a guess, made by putting other elements into another crystal's structure, with its cell estimated from like compounds, by learned potentials and a fit to DFT's volumes", "space_group": "I4/mmm", "cell": {"a": 3.947, "c": 27.821}, "sites": [["Th", "4e", 0, 0, 0.1997], ["Th", "4e", 0, 0, 0.4012], ["Am", "2a", 0, 0, 0], ["O", "4d", 0, 0.5, 0.25], ["O", "8g", 0, 0.5, 0.0509], ["O", "8g", 0, 0.5, 0.1503]]}}, "values": {"formation_energy_eV_per_atom": -3.953, "energy_above_hull_meV_per_atom": 21, "cohesive_energy_eV_per_atom": 7.58, "band_gap_eV": 0.0, "states_at_fermi_level_per_eV_per_atom": 0.11, "unenhanced_sommerfeld_coefficient_mJ_per_K2_per_mol_of_atoms": 0.26, "density_g_per_cm3": 10.27, "volume_Å3_per_atom": 14.34, "magnetic_order": "ferromagnetic", "kind_of_order_is_decided_in_this_method": false, "net_moment_μB_per_formula_unit": 5.0, "formation_energy_with_spin_orbit_eV_per_atom": -3.978, "band_gap_with_spin_orbit_eV": 0.0, "states_at_fermi_level_with_spin_orbit_per_eV_per_atom": 0.14, "dimensions_of_bonding": 3, "is_polar": false, "nearest_neighbours_Å": {"Am–O": 2.38, "Th–O": 2.41}, "neighbours": {"Th1": "8 O at 2.42 Å [ThO₈ cube]", "Th2": "8 O (4 at 2.41 and 4 at 2.42 Å) [ThO₈ cube]", "Am": "8 O at 2.38 Å [AmO₈ cube]", "O1": "4 Th at 2.42 Å", "O2": "2 Am at 2.38 Å and 2 Th at 2.41 Å", "O3": "4 Th at 2.42 Å"}, "shortest_distances_of_other_pairs_Å": {"Th–Am": 3.9, "Th–Th": 3.93, "Am–Am": 3.93}, "lowest_mixture_of_other_formulas": [{"formula": "ThO2", "space_group": "Fm-3m", "share_of_atoms": 0.8, "formation_energy_eV_per_atom": -4.194, "structure_is_from": "the Materials Project"}, {"formula": "AmO2", "space_group": "Fm-3m", "share_of_atoms": 0.2, "formation_energy_eV_per_atom": -3.092}], "energy_above_that_mixture_meV_per_atom": 21}, "notes_on_the_results": {"notes": ["Through its 8 O, Th1 shares edges with 12 Th. Through its 8 O, Th2 shares edges with 8 Th and 4 Am. Through its 8 O, Am shares edges with 8 Th and 4 Am.", "Another structure of this formula, one built by analogy in space group I4/m, lies 1 meV per atom below the crystal, which counts as a tie, and has nearly the same volume.", "The relaxed crystal is itself among the listed phases, one built by analogy with a form of CeTh₄O₁₀.", "Thorium and americium have no stable isotopes, so this crystal is radioactive.", "The magnetic order is undecided, since the lowest states are too close to rank with confidence.", "Its Fermi level lies about 0.5 eV below a gap of about 0.4 eV, with 1 hole between them for every 15 atoms. r²SCAN puts the filled 5f levels of americium too high and the empty ones too low, which can close a gap, and then makes its magnetic order unreliable. Such salts are usually insulators, so the real crystal may well have a gap."]}, "run_times": {"relaxation_and_ground_state": ["r²SCAN single point, 3 runs (15 atoms, spin-polarised): from 30 s (49 k-points) to 58 s (200 k-points, light settings) on 4 vCPUs (Intel Xeon), summing to 2.2 min.", "r²SCAN single point, 9 runs (spin-polarised): from 21 s (30 atoms, 64 k-points, light settings) to 6.8 min (60 atoms, 128 k-points, light settings) on 16 vCPUs, summing to 14 min.", "r²SCAN relaxation, 2 runs (spin-polarised, 7 steps): 68 s (15 atoms, 200 k-points) and 3.8 min (30 atoms, 48 k-points) on 16 vCPUs.", "r²SCAN single point with band energies, 2 runs (15 atoms, 648 k-points, spin-polarised): 60 s (bands at 21 k-points) and 84 s (bands at 119 k-points) on 16 vCPUs (Intel Xeon).", "r²SCAN single point with density of states (15 atoms, 144 k-points, 1,152-point k-mesh for the density of states, spin-polarised): 38 s on 16 vCPUs (Intel Xeon).", "r²SCAN+SOC single point with density of states (15 atoms, 144 k-points, 1,152-point k-mesh for the density of states): 1.9 min on 16 vCPUs (AMD EPYC).", "Together these used 6.6 vCPU-hours."]}}